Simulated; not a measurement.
{"formula": "Sc2Mn4Ga3C3", "space_group": "C2/c", "property": "Bader charges", "method": {"name": "r²SCAN, with Bader's analysis of the density", "program": "our DFT code", "known_error": "In our tests on over 100 crystals, our DFT code's and VASP's mean charges of an element differed by 0.01 e in the median, and by about 0.3 e at most, in perchlorates, where our DFT code's match a calculation with all the electrons."}, "notes": ["A Bader charge is not an oxidation state: in a salt it's usually smaller, and in an alloy it also counts how the atoms share the space.", "Our own script averages the atoms' charges, and gives any maximum of the density on a bond between two like atoms of a non-metal or metalloid to those atoms.", "Electrons between the atoms, as in an electride, count as an atom's unless the density has a maximum there.", "The remaining notes are on the crystal's structure and ground state.", "r²SCAN can give a metal moments that are too large, or that the real one lacks, and can choose the wrong order."], "caution": "The crystal's structure or ground state is in some doubt; see the notes after the results.", "structure": {"cell": {"a": 9.025, "b": 5.211, "c": 13.058, "beta": 103.42}, "sites": [["Sc", "8f", 0.0432, 0.0813, 0.8874], ["Mn", "8f", 0.1088, 0.4088, 0.0762], ["Mn", "8f", 0.2286, 0.4206, 0.4238], ["Ga", "4e", 0, 0.4437, 0.25], ["Ga", "8f", 0.236, 0.1516, 0.2503], ["C", "4c", 0.25, 0.25, 0], ["C", "8f", 0.0875, 0.2623, 0.4998]], "relaxed_in": "r²SCAN", "starting_structure": "a calculated one from the Open Quantum Materials Database"}, "values": {"mean_charges_e": {"Sc": 1.62, "Mn": 0.77, "Ga": -0.58, "C": -1.54}, "mean_basin_volumes_Å3": {"Sc": 10.3, "Mn": 10.3, "Ga": 18.1, "C": 11.0}}, "ground_state": {"method": "r²SCAN", "program": "our DFT code", "energy_above_hull_meV_per_atom": 0, "magnetic_order": "ferrimagnetic"}, "notes_on_the_results": {"notes": ["The remaining notes are on the crystal's structure and ground state.", "In its magnetic order, a distortion shifts atoms by up to 0.06 Å, which is averaged out in the structure that is given."]}, "run_times": {"this_property": ["Our DFT code, r²SCAN single point with Bader charges (24 atoms, 300 k-points, spin-polarised): 3.5 min on 16 vCPUs (AMD EPYC)."]}}